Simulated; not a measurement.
{"formula": "Cr9(PO4)8", "space_group": "P-1", "property": "Bader charges", "method": {"name": "r²SCAN+U (U = 1 eV on Cr), with Bader's analysis of the density", "program": "our DFT code", "known_error": "In our tests on over 100 crystals, our DFT code's and VASP's mean charges of an element differed by 0.01 e in the median, and by about 0.3 e at most, in perchlorates, where our DFT code's match a calculation with all the electrons."}, "notes": ["Sites are numbered by element in the order of the structure's list, and are given only where an element's atoms differ by 0.05 e or more.", "A Bader charge is not an oxidation state: in a salt it's usually smaller, and in an alloy it also counts how the atoms share the space.", "Our own script averages the atoms' charges, and gives any maximum of the density on a bond between two like atoms of a non-metal or metalloid to those atoms.", "Electrons between the atoms, as in an electride, count as an atom's unless the density has a maximum there.", "The remaining notes are on the crystal's structure and ground state.", "r²SCAN+U can choose the wrong magnetic order, or give one to a crystal that really has none."], "caution": "The crystal's structure or ground state is in some doubt; see the notes after the results.", "values": {"mean_charges_e": {"Cr": 1.82, "P": 3.87, "O": -1.48}, "charges_of_unlike_sites_e": {"Cr1": 1.56, "Cr2": 1.93, "Cr3": 1.52, "Cr4": 1.96, "Cr5": 1.79, "Cr6": 1.94, "O1": -1.47, "O2": -1.48, "O3": -1.5, "O4": -1.47, "O5": -1.49, "O6": -1.48, "O7": -1.5, "O8": -1.5, "O9": -1.51, "O10": -1.44, "O11": -1.43, "O12": -1.47, "O13": -1.5, "O14": -1.48, "O15": -1.45, "O16": -1.51}, "mean_basin_volumes_Å3": {"Cr": 9.5, "P": 2.8, "O": 14.8}}, "structure": {"cell": {"a": 8.519, "b": 8.714, "c": 9.091, "alpha": 103.54, "beta": 109.68, "gamma": 99.67}, "sites": [["Cr", "1a", 0, 0, 0], ["Cr", "1e", 0.5, 0.5, 0], ["Cr", "1f", 0.5, 0, 0.5], ["Cr", "2i", 0.1226, 0.2887, 0.5652], ["Cr", "2i", 0.2989, 0.6688, 0.532], ["Cr", "2i", 0.304, 0.8002, 0.0562], ["P", "2i", 0.0328, 0.6212, 0.7016], ["P", "2i", 0.1275, 0.9336, 0.338], ["P", "2i", 0.3866, 0.1658, 0.0987], ["P", "2i", 0.4735, 0.6637, 0.2752], ["O", "2i", 0.0522, 0.1486, 0.6795], ["O", "2i", 0.0776, 0.729, 0.8737], ["O", "2i", 0.0937, 0.4699, 0.7116], ["O", "2i", 0.1115, 0.7207, 0.6073], ["O", "2i", 0.1466, 0.9015, 0.1688], ["O", "2i", 0.1617, 0.4278, 0.4173], ["O", "2i", 0.1772, 0.1184, 0.4209], ["O", "2i", 0.2139, 0.2016, 0.074], ["O", "2i", 0.2641, 0.8614, 0.4419], ["O", "2i", 0.3297, 0.5721, 0.0985], ["O", "2i", 0.347, 0.9861, 0.9939], ["O", "2i", 0.3666, 0.3822, 0.7487], ["O", "2i", 0.449, 0.6187, 0.4155], ["O", "2i", 0.4842, 0.8461, 0.2855], ["O", "2i", 0.5017, 0.2775, 0.0342], ["O", "2i", 0.5001, 0.8124, 0.7228]], "relaxed_in": "r²SCAN+U (U = 1 eV on Cr)", "starting_structure": "a calculated one from the Materials Project"}, "ground_state": {"method": "r²SCAN+U", "program": "our DFT code", "energy_above_hull_meV_per_atom": 115, "magnetic_order": "ferrimagnetic", "kind_of_order_is_decided_in_this_method": false}, "notes_on_the_results": {"notes": ["The basins leave out 2% of the cell, where the density is under 0.001 electrons per bohr³.", "The remaining notes are on the crystal's structure and ground state.", "The magnetic order is undecided, since the lowest states are too close to rank with confidence.", "The ground state's Fermi level lies about 0.1 eV above a gap of about 0.5 eV, with 2 electrons between them for every 49 atoms, and less than 0.1 eV below a gap of about 0.4 eV, with 1 hole between them for every 49 atoms.", "The crystal comes out as a metal with its U, which suits insulators: a U favours moments, and an order of charges or orbitals that would open a gap can be missed."]}, "run_times": {"this_property": ["Our DFT code, r²SCAN+U single point with Bader charges (49 atoms, 180 k-points, spin-polarised): 12 min on 32 vCPUs (Intel Xeon)."]}}